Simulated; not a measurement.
{"formula": "Zr(HPO3)2", "space_group": "P-3m1", "property": "orbital make-up of the electronic states", "method": {"name": "r²SCAN+rVV10, with Löwdin's projections of the states", "program": "our DFT code", "known_error": "In our tests on 61 crystals, our DFT code and VASP agreed within 0.05 eV on a centre and 1 point on a share nine times in ten, but another choice of orbitals often changes a share by 10 to 60% of itself, and typically moves a centre by 0.1 eV, or by 0.3 for an early metal's d and 0.7 for a metal's p."}, "notes": ["Our DFT code projects the states on free atoms' orbitals, made orthogonal by Löwdin's method, and our own script averages over energy, so counts and shares are approximate.", "A shell's centre is the mean energy of the middle 80% of its filled states, over all its element's atoms, and its marks are the means around their 10% and 90% points. Its count includes its share of the bonds, so a formally empty shell has one too.", "What a shell has below the lowest energy that is counted, as in the 2s bands of N, O and F, is left out, so its count can be short.", "Energies are from the valence-band top, and states are counted down to −12 eV. A shell may have gaps between its marks, so its centre is a mean and needn't be a level. Weight in a distant band can pull a mark far out, and the centre too.", "The shares of the highest filled and the lowest empty state are means over any states that are degenerate with them. Those within 0.3 eV can differ, since a flatter band nearby can outweigh that state.", "The rest of the states lies in shells that aren't named, such as most elements' outer s, or in no orbital, as between the atoms. Most metals' empty p shells aren't projected on, so their neighbours' counts and shares take in part of that weight.", "The remaining notes are on the crystal's structure and ground state.", "The gap in r²SCAN+rVV10 is typically 20 to 30% too narrow, by our tests."], "caution": "The crystal's structure or ground state is in some doubt; see the notes after the results.", "structure": {"cell": {"a": 5.466, "c": 5.241}, "sites": [["Zr", "1a", 0, 0, 0], ["H", "2d", "1/3", "2/3", 0.4232], ["P", "2d", "1/3", "2/3", 0.6895], ["O", "6i", 0.1796, 0.8204, 0.7746]], "relaxed_in": "r²SCAN+rVV10", "starting_structure": "a measured one from the Crystallography Open Database"}, "values": {"filled_shells": {"Zr 4d": {"electrons_per_atom": 1.7, "centre_eV": -3.95, "lower_mark_eV": -7.5, "upper_mark_eV": -1.6}, "H 1s": {"electrons_per_atom": 1.0, "centre_eV": -3.74, "lower_mark_eV": -8.4, "upper_mark_eV": -1.1}, "P 3p": {"electrons_per_atom": 1.4, "centre_eV": -5.25, "lower_mark_eV": -6.9, "upper_mark_eV": -3.1}, "O 2p": {"electrons_per_atom": 5.0, "centre_eV": -2.72, "lower_mark_eV": -6.2, "upper_mark_eV": -0.7}}, "shares_within_0.3_eV_of_the_valence_band_top_percent": {"O 2p": 99, "the rest": 1}, "shares_within_0.3_eV_of_the_conduction_band_bottom_percent": {"Zr 4d": 76, "P 3p": 8, "O 2p": 6, "H 1s": 2, "the rest": 8}, "shares_of_the_highest_filled_state_percent": {"O 2p": 100}, "shares_of_the_lowest_empty_state_percent": {"Zr 4d": 72, "P 3p": 11, "O 2p": 4, "H 1s": 3, "the rest": 11}}, "ground_state": {"method": "r²SCAN+rVV10", "program": "our DFT code", "energy_above_hull_meV_per_atom": 0, "magnetic_order": "none"}, "notes_on_the_results": {"notes": ["The remaining notes are on the crystal's structure and ground state.", "Its cell's c ends 6% shorter than in the measured structure from which it began. The calculation leaves out thermal and zero-point expansion."]}, "run_times": {"this_property": ["Our DFT code, r²SCAN+rVV10 single point with density of states (11 atoms, 180 k-points, 1,584-point k-mesh for the density of states): 8 s on 16 vCPUs (Intel Xeon)."]}}